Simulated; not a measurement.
{"material": "amorphous SiO₂/largely crystalline HfO₂ with an oxide layer of 50% P and 50% W", "family": "dipole layers between amorphous silica and largely crystalline hafnia", "design": {"dopant": "W", "codopant": "P", "share": 50}, "added_cations_1e14_per_cm2": {"P": 3.63, "W": 3.63}, "method": "Learned potentials made this structure. NEP89 quenched the two films, and PET-MAD relaxed them, and then, with every mass set to 25 u, melted the middle of the stack at 5000 K, held it at 3200 K for 4.5 ps, cooled it to 1400 K in 9 ps and then to 100 K, and relaxed it. r²SCAN at 500 eV (PAW, Γ point, dipole correction) then relaxed it for up to 12 steps, towards 0.12 eV/Å. Atoms tagged 0 stayed where the potentials put them, and those tagged 2 moved as one body. The undoped stacks' and crystalline oxides' values were calculated beforehand in the DFT code, with the same PAW files. A threshold shift is the vacuum step of a blank, which is the same stack with a layer of HfO₂, less this stack's. In trials with P alone, no chain of bonds joined the silica to the hafnia in 3 of 16 cells. The shift of such a cell is that of two separate faces with the oxide between them, and not of a bonded gate stack.", "check_against_measurements": "This method missed its check: for six elements, differences between mean shifts were 0.32 V off, where 0.25 was allowed and predicting no change gives 0.44. That supports a large change's direction, and not its size. The other quantities are unchecked. No measured shift was compared for P. No measured shift was compared for W.", "limits": "There is no silicon channel, gate metal or fixed charge, and the layer was put at the interface by hand. The potentials have no explicit long-range electrostatics. PET-MAD's energies favour large dipoles more than r²SCAN's do, so it probably exaggerates differences between layers. The slab's free faces can set its gap. The melt's height is fixed by an assumed volume for each oxide, which the added thickness mostly repeats.", "note": "This is one small glass. Its step scatters from glass to glass by 0.6 to 1.2 V, depending on the layer, so only the mean of many is a prediction. A state's shares are as the DFT code divides it among the atoms, and another division would give other shares.", "zero_of_the_shifts": "The blank only adds HfO₂ to HfO₂, which should shift nothing, yet its vacuum step lies 0.26 ± 0.05 V from that of the stack with no layer, for an unknown cause. So the zero of these shifts is unsure by about that much, and those from the blank were mostly more negative than the measured ones.", "threshold_shift_of_all_cells_V": {"mean": -0.335, "standard_error": 0.097, "cells": 124, "mean_from_the_stack_with_no_layer": -0.058}, "r2SCAN": {"vacuum_step_hafnia_less_silica_eV": -1.378, "slab_gap_eV": 2.548, "highest_filled_state_shares": {"O": 0.94, "Si": 0.0, "Hf": 0.01, "W": 0.01, "P": 0.05}, "lowest_empty_state_shares": {"O": 0.39, "Si": 0.0, "Hf": 0.04, "W": 0.56, "P": 0.01}, "threshold_shift_V": -1.008, "largest_force_left_eV_per_angstrom": 0.08, "dopants": {"P": {"effective_coordination_number": 3.86, "oxygen_bond_angstrom": 1.538, "share_of_its_oxygens_on_Si": 0.06, "share_of_its_oxygens_on_Hf": 0.31}, "W": {"effective_coordination_number": 4.09, "oxygen_bond_angstrom": 1.81, "share_of_its_oxygens_on_Si": 0.05, "share_of_its_oxygens_on_Hf": 0.37}}, "Si_O_Si_bridges": 46, "oxygens_on_one_Si": 3, "O_O_bonds": 0}, "structure_from_the_learned_potentials": {"cell_angstrom": [10.5, 10.5, 31.0], "elements": "O Si Si Si O O O Si O O O Si Si O Si O Si Si Si O Si O O Si O O O Si Si O O O O O Si O O Si O O Si O O O O Si O O Si O O O O Si O Si O O O Si Si O O Si O O O O O O O O Hf O O Hf O O O O Hf O O Hf Hf O Hf O O O Hf O Hf O O O O O Hf O Hf O O O Hf O O Hf O O Hf Hf O O Hf O O O O Hf Hf O O O O Hf O Hf O O Hf O O O Hf O O O Hf O Hf O O Hf W O O O O W O O O P W O O O O O O O P O O P O W O O O O O P", "tags": "111000111110010001101110010110011100010110000011001010110000011100100001212122111212211222111112212121112212111121222211221111222212112222221121111111111111111111111111111111", "positions_angstrom": [[4.616, 4.664, 12.31], [3.16, 4.165, 12.854], [5.586, 5.746, 9.65], [1.159, 3.825, 6.169], [6.919, 7.622, 6.185], [6.469, 1.469, 6.406], [1.87, 4.103, 11.848], [0.584, 5.075, 11.693], [7.739, 8.945, 10.982], [9.772, 4.885, 12.635], [1.189, 6.531, 12.251], [8.874, 3.632, 6.495], [10.361, 4.846, 8.67], [3.355, 2.568, 13.166], [3.841, 4.795, 5.973], [1.033, 4.197, 7.756], [7.846, 0.888, 7.084], [7.326, 9.652, 9.55], [4.287, 10.173, 10.242], [4.77, 3.497, 5.574], [6.821, 7.794, 11.735], [10.147, 0.753, 10.687], [5.692, 2.319, 12.0], [8.081, 8.376, 7.069], [1.217, 0.791, 8.406], [4.68, 1.847, 18.508], [1.856, 8.238, 7.587], [4.307, 1.504, 12.398], [0.232, 0.098, 9.46], [8.982, 2.022, 6.788], [10.392, 9.069, 9.039], [5.862, 6.997, 10.656], [3.78, 9.002, 11.224], [5.777, 8.415, 12.796], [2.26, 1.358, 7.303], [3.602, 4.779, 7.572], [3.718, 9.927, 8.796], [8.307, 5.364, 13.071], [2.317, 4.683, 5.381], [10.455, 4.533, 10.253], [5.981, 3.922, 11.807], [7.567, 8.204, 8.628], [1.594, 2.268, 6.154], [10.159, 4.002, 5.543], [4.715, 6.122, 5.651], [6.066, 3.047, 6.457], [3.161, 7.995, 13.5], [5.863, 10.169, 9.949], [0.318, 7.854, 8.062], [0.245, 6.421, 8.836], [2.765, 5.311, 13.94], [8.157, 9.908, 6.528], [7.184, 4.252, 12.819], [4.162, 3.597, 8.515], [2.136, 8.799, 21.838], [4.252, 8.965, 12.792], [7.372, 3.883, 5.933], [3.384, 2.216, 8.116], [7.768, 0.681, 8.669], [3.17, 9.232, 7.42], [5.41, 7.195, 6.661], [4.277, 4.647, 9.773], [6.567, 4.603, 10.4], [2.07, 6.776, 13.663], [5.585, 6.609, 8.176], [2.811, 0.039, 6.527], [3.787, 1.075, 10.89], [9.612, 7.793, 6.942], [8.996, 4.578, 7.817], [4.389, 8.449, 6.729], [5.712, 3.369, 8.029], [4.348, 0.075, 13.221], [4.292, 0.068, 25.191], [1.424, 3.488, 20.109], [5.764, 0.069, 23.806], [6.2, 8.784, 20.122], [2.999, 8.825, 25.563], [8.284, 7.067, 23.611], [6.883, 3.699, 16.198], [7.474, 7.111, 20.026], [3.176, 0.242, 21.51], [8.288, 3.568, 23.612], [4.562, 6.309, 18.692], [4.292, 3.568, 25.193], [6.876, 5.321, 24.097], [5.018, 7.415, 21.09], [0.543, 1.65, 20.025], [5.759, 7.069, 23.803], [0.193, 1.818, 25.614], [0.192, 8.819, 25.616], [2.899, 3.613, 21.51], [9.557, 1.966, 21.394], [8.277, 3.599, 21.506], [9.924, 10.458, 19.858], [1.85, 5.376, 22.021], [3.039, 0.069, 23.605], [5.44, 8.817, 25.619], [9.612, 5.138, 21.421], [9.544, 3.568, 25.194], [2.331, 5.762, 19.503], [1.626, 5.322, 24.092], [6.671, 3.607, 20.175], [0.065, 5.862, 17.772], [4.544, 2.228, 15.631], [1.629, 1.82, 24.09], [0.508, 7.071, 23.801], [9.821, 8.873, 21.716], [6.879, 1.818, 24.099], [7.074, 1.762, 21.956], [4.238, 2.091, 21.245], [5.935, 1.577, 20.139], [8.791, 7.093, 21.552], [5.764, 3.569, 23.806], [10.5, 7.076, 20.222], [1.628, 8.821, 24.089], [0.513, 0.07, 23.8], [0.191, 5.32, 25.616], [5.437, 5.32, 25.619], [7.114, 5.372, 21.976], [0.329, 5.172, 19.671], [9.542, 7.069, 25.193], [8.29, 0.062, 23.613], [4.29, 5.011, 21.211], [1.97, 0.202, 19.928], [1.792, 1.769, 21.977], [8.602, 0.032, 21.496], [3.037, 3.571, 23.609], [9.547, 0.066, 25.192], [8.25, 5.321, 25.567], [8.253, 1.821, 25.568], [0.751, 8.946, 20.005], [2.997, 5.324, 25.562], [8.985, 0.239, 16.194], [2.573, 6.915, 17.197], [6.878, 8.819, 24.096], [3.032, 7.078, 23.607], [0.511, 3.571, 23.801], [3.0, 1.821, 25.562], [4.289, 7.07, 25.192], [5.441, 1.818, 25.619], [3.109, 6.912, 21.419], [5.851, 8.238, 15.647], [8.25, 8.818, 25.569], [5.934, 5.649, 20.192], [0.404, 7.308, 16.718], [6.052, 0.177, 16.606], [9.941, 0.16, 13.626], [8.388, 5.229, 14.745], [0.369, 1.917, 18.03], [9.669, 1.175, 14.958], [6.834, 5.179, 18.322], [8.57, 2.718, 14.533], [0.617, 8.626, 17.966], [1.424, 2.297, 16.968], [7.753, 3.685, 18.119], [0.755, 1.96, 15.54], [7.282, 0.031, 19.979], [7.198, 2.041, 18.361], [7.861, 6.795, 12.503], [9.158, 3.833, 16.72], [2.856, 8.016, 19.528], [7.268, 8.855, 21.971], [8.207, 3.893, 15.48], [5.867, 8.75, 18.165], [3.982, 9.662, 16.76], [3.117, 6.765, 18.569], [9.177, 3.813, 19.325], [4.368, 1.109, 16.89], [9.34, 7.683, 16.18], [1.149, 7.132, 14.955], [1.95, 3.66, 17.015], [2.452, 1.119, 17.041], [4.858, 10.244, 20.615], [5.505, 9.165, 16.712]]}, "structure_after_r2SCAN": {"cell_angstrom": [10.5, 10.5, 31.0], "elements": "O Si Si Si O O O Si O O O Si Si O Si O Si Si Si O Si O O Si O O O Si Si O O O O O Si O O Si O O Si O O O O Si O O Si O O O O Si O Si O O O Si Si O O Si O O O O O O O O Hf O O Hf O O O O Hf O O Hf Hf O Hf O O O Hf O Hf O O O O O Hf O Hf O O O Hf O O Hf O O Hf Hf O O Hf O O O O Hf Hf O O O O Hf O Hf O O Hf O O O Hf O O O Hf O Hf O O Hf W O O O O W O O O P W O O O O O O O P O O P O W O O O O O P", "tags": "111000111110010001101110010110011100010110000011001010110000011100100001212122111212211222111112212121112212111121222211221111222212112222221121111111111111111111111111111111", "positions_angstrom": [[4.912, 4.588, 12.263], [3.435, 4.122, 12.785], [5.649, 5.715, 9.62], [1.159, 3.825, 6.169], [6.919, 7.622, 6.185], [6.469, 1.469, 6.406], [2.131, 4.059, 11.78], [0.843, 5.038, 11.641], [7.846, 8.933, 10.957], [10.072, 4.896, 12.642], [1.486, 6.492, 12.168], [8.874, 3.632, 6.495], [10.361, 4.846, 8.67], [3.609, 2.538, 13.143], [3.841, 4.795, 5.973], [1.033, 4.197, 7.756], [7.846, 0.888, 7.084], [7.382, 9.653, 9.548], [4.343, 10.143, 10.223], [4.77, 3.497, 5.574], [6.989, 7.725, 11.69], [10.002, 0.802, 10.581], [5.897, 2.236, 11.857], [8.081, 8.376, 7.069], [1.217, 0.791, 8.406], [5.287, 1.718, 18.288], [1.856, 8.238, 7.587], [4.519, 1.463, 12.345], [0.192, 0.114, 9.429], [8.982, 2.022, 6.788], [10.392, 9.069, 9.039], [5.995, 6.935, 10.642], [3.911, 8.952, 11.21], [5.97, 8.345, 12.773], [2.26, 1.358, 7.303], [3.602, 4.779, 7.572], [3.718, 9.927, 8.796], [8.548, 5.278, 12.96], [2.317, 4.683, 5.381], [10.621, 4.51, 10.239], [6.235, 3.83, 11.672], [7.567, 8.204, 8.628], [1.594, 2.268, 6.154], [10.159, 4.002, 5.543], [4.715, 6.122, 5.651], [6.066, 3.047, 6.457], [3.407, 7.967, 13.496], [5.911, 10.133, 9.936], [0.318, 7.854, 8.062], [0.245, 6.421, 8.836], [3.057, 5.276, 13.861], [8.157, 9.908, 6.528], [7.538, 4.1, 12.571], [4.162, 3.597, 8.515], [2.728, 8.814, 21.707], [4.466, 8.93, 12.748], [7.372, 3.883, 5.933], [3.384, 2.216, 8.116], [7.768, 0.681, 8.669], [3.17, 9.232, 7.42], [5.41, 7.195, 6.661], [4.316, 4.652, 9.77], [6.678, 4.547, 10.239], [2.351, 6.726, 13.584], [5.585, 6.609, 8.176], [2.811, 0.039, 6.527], [3.871, 1.045, 10.887], [9.612, 7.793, 6.942], [8.996, 4.578, 7.817], [4.389, 8.449, 6.729], [5.712, 3.369, 8.029], [4.602, 0.037, 13.164], [4.899, 0.079, 25.053], [2.03, 3.488, 19.971], [6.372, 0.08, 23.668], [6.792, 8.792, 19.991], [3.607, 8.837, 25.425], [8.892, 7.078, 23.473], [7.341, 3.547, 16.212], [8.06, 7.128, 19.894], [3.755, 0.251, 21.366], [8.895, 3.579, 23.474], [5.112, 6.332, 18.538], [4.899, 3.58, 25.055], [7.484, 5.332, 23.959], [5.599, 7.417, 20.952], [1.135, 1.663, 19.866], [6.367, 7.081, 23.665], [0.8, 1.829, 25.476], [0.8, 8.831, 25.478], [3.493, 3.621, 21.372], [10.146, 1.985, 21.258], [8.852, 3.596, 21.369], [10.509, 10.481, 19.725], [2.426, 5.383, 21.874], [3.646, 0.081, 23.467], [6.047, 8.828, 25.481], [10.177, 5.142, 21.316], [10.151, 3.579, 25.056], [2.906, 5.777, 19.388], [2.233, 5.334, 23.954], [7.26, 3.606, 20.0], [0.609, 5.795, 17.718], [5.162, 2.132, 15.408], [2.237, 1.832, 23.952], [1.115, 7.083, 23.663], [10.406, 8.901, 21.588], [7.487, 1.83, 23.961], [7.652, 1.776, 21.808], [4.805, 2.101, 21.042], [6.507, 1.551, 19.976], [9.373, 7.116, 21.418], [6.371, 3.581, 23.668], [11.094, 7.086, 20.138], [2.236, 8.832, 23.951], [1.12, 0.082, 23.662], [0.798, 5.331, 25.478], [6.045, 5.331, 25.481], [7.683, 5.372, 21.829], [0.921, 5.17, 19.614], [10.149, 7.08, 25.055], [8.897, 0.074, 23.475], [4.871, 5.018, 21.057], [2.557, 0.212, 19.788], [2.382, 1.781, 21.843], [9.196, 0.059, 21.358], [3.644, 3.582, 23.471], [10.154, 0.078, 25.054], [8.858, 5.332, 25.429], [8.86, 1.832, 25.43], [1.326, 8.96, 19.873], [3.604, 5.336, 25.424], [9.6, 0.258, 16.164], [3.06, 6.905, 17.073], [7.485, 8.83, 23.958], [3.64, 7.09, 23.469], [1.119, 3.582, 23.663], [3.608, 1.833, 25.424], [4.896, 7.082, 25.054], [6.048, 1.83, 25.481], [3.692, 6.925, 21.265], [6.572, 8.08, 15.594], [8.858, 8.83, 25.431], [6.506, 5.669, 20.04], [0.826, 7.26, 16.673], [6.658, 0.091, 16.38], [10.437, 0.107, 13.572], [8.549, 5.134, 14.627], [1.042, 1.902, 17.864], [10.176, 1.176, 14.864], [7.447, 5.204, 18.204], [8.963, 2.644, 14.435], [1.115, 8.612, 17.858], [2.066, 2.226, 16.755], [8.314, 3.662, 18.047], [1.287, 1.961, 15.37], [7.875, 0.016, 19.852], [7.83, 1.985, 18.287], [8.05, 6.701, 12.4], [9.639, 3.845, 16.547], [3.411, 8.036, 19.382], [7.861, 8.857, 21.845], [8.589, 3.806, 15.391], [6.401, 8.781, 18.058], [4.603, 9.546, 16.482], [3.659, 6.775, 18.423], [9.793, 3.782, 19.196], [4.969, 1.005, 16.658], [9.714, 7.574, 16.26], [1.436, 7.056, 14.884], [2.672, 3.555, 16.797], [3.042, 0.996, 16.765], [5.454, 10.244, 20.522], [6.129, 9.077, 16.551]]}, "run_times": ["melt and quench of 2 cells with the learned potential PET-MAD, 64 runs (174 atoms): 2,220 to 6,675 s each on 4 vCPUs (AMD EPYC, Intel Xeon).", "r²SCAN relaxation, 128 runs (174 atoms): 137 to 687 s each on 16 vCPUs (AMD EPYC, Intel Xeon).", "HSE06 single point, 4 runs (174 atoms): 412 to 804 s each on 16 vCPUs (AMD EPYC, Intel Xeon)."]}